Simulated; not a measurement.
{"formula": "ScHfCoRh", "space_group": "F-43m", "property": "magnetic ground state among collinear orders", "method": {"name": "r²SCAN", "program": "dft", "known_error": "On metals of V to Ni other than oxides and halides in our tests, it told rightly whether a magnet has a net moment or is an antiferromagnet in 82 of 96, made strong magnets' net moments 14% too large on average, and gave moments to 13 of 22 that have no magnetic order. Its competing phases and elements may have used any of our builds. Put on one zero, their energies agreed within 0.13 meV per atom in nine of ten, but about one magnetic run in fifty ended in another state."}, "notes": ["The moments are spins alone, and a site's is that within a sphere whose radius is about 0.4 of its atom's shortest bond.", "The values with spin–orbit coupling rest on a further run, with no atom moved and the spins started along c. All the others leave it out.", "The polarisation is averaged over about 0.1 eV.", "Moments that are too large can reverse the polarisation's sign, as they do in iron.", "r²SCAN puts the magnetic metals Cr, Fe and Co too low in energy beside many of their compounds, so one that has been made can seem unstable, most of all where that element is among its competing phases.", "In our tests r²SCAN made most magnetic metals' net moments too large, a few by over half. A weak moment can be several times too large, and even a large one may not be real."], "caution": "Some of these results are doubtful; see the notes after them.", "structure": {"cell": {"a": 6.408}, "sites": [["Sc", "4a", 0, 0, 0], ["Hf", "4b", 0.5, 0.5, 0.5], ["Co", "4c", 0.25, 0.25, 0.25], ["Rh", "4d", 0.75, 0.75, 0.75]], "relaxed_in": "r²SCAN", "starting_structure": "a calculated one from the Alexandria database"}, "values": {"magnetic_order": "ferromagnetic", "kind_of_order_is_decided_in_this_method": true, "net_moment_μB_per_formula_unit": 1.04, "magnetisation_T": 0.18, "site_moments_μB": {"Sc": -0.14, "Hf": -0.15, "Co": 1.45, "Rh": 0.31}, "spin_polarisation_at_fermi_level_percent": 68, "with_spin_orbit": {"sizes_of_spin_moments_μB": {"Hf": 0.15, "Co": 1.45, "Rh": 0.3}, "net_spin_moment_μB_per_formula_unit": 1.04}, "without_it_on_the_same_k_points": {"sizes_of_spin_moments_μB": {"Hf": 0.15, "Co": 1.45, "Rh": 0.31}, "net_spin_moment_μB_per_formula_unit": 1.04}, "list_of_orders": [{"order": "parallel spins", "energy_meV_per_magnetic_atom": 0}, {"order": "spins opposed in 2/3 of the Co–Co pairs at 4.53 Å and none at 6.41 Å", "energy_meV_per_magnetic_atom": 1.4}, {"order": "spins opposed in 1/3 of the Co–Co pairs at 4.53 Å and 1/3 at 6.41 Å", "energy_meV_per_magnetic_atom": 63}, {"order": "spins opposed in 2/3 of the Co–Co pairs at 4.53 Å and 1/3 at 6.41 Å", "energy_meV_per_magnetic_atom": 74}]}, "ground_state": {"method": "r²SCAN", "program": "dft", "energy_above_hull_meV_per_atom": 65}, "notes_on_the_results": {"notes": ["By their coarse meshes of k-points, the list's energies can be several meV off.", "This is the lowest state found from seven collinear starts. The list's distances and energies, per Co, are from rougher runs with fewer k-points, on the structure relaxed from parallel spins. With the two compared states relaxed and with the full k-points, the best other state lies 12.3 meV per Co higher. The list leaves out further states, from +171 up."]}}